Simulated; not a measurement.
{"formula": "Ba2CaPt9", "space_group": "R-3m", "property": "relaxed structure and formation energy", "method": {"name": "r²SCAN", "program": "our DFT code", "known_error": "On alloys and other crystals with few anions or none in our tests, it missed measured formation enthalpies by 0.05 eV per atom and volumes by 1.5% on average. Its competing phases and elements may have used any of our builds. Put on one zero, their energies agreed within 0.13 meV per atom in nine of ten, but about one magnetic run in fifty ended in another state."}, "notes": ["A learned potential took the relaxation's first steps, and DFT finished it. No distortion of lower symmetry was looked for, except any that an order of spins or orbitals brings, so the crystal may be unstable against one.", "The values with spin–orbit coupling rest on a further run, with no atom moved. All the others leave it out. In our tests on six compounds, our DFT code and VASP differed by 0.01 eV per atom on average in the coupling's effect on the formation energy.", "The hull is built from a list of measured and predicted phases of these elements, in the same method. Most of those were relaxed by a learned potential and then loosely by DFT, which in a few left the potential's cell as it was.", "In our tests the cohesive energies of 22 transition metals missed by 0.4 eV per atom on average, and a compound carries its elements' errors in proportion.", "The states at the Fermi level are averaged over about 0.1 eV.", "A label such as Pt1 counts that element's sites, in the structure's order.", "The formation energy is relative to bcc Ba, fcc Ca and fcc Pt.", "Our list of phases has no other structure of this formula, so none was compared."], "structure": {"cell": {"a": 5.499, "c": 27.158}, "sites": [["Ba", "6c", 0, 0, 0.1406], ["Ca", "3a", 0, 0, 0], ["Pt", "3b", 0, 0, 0.5], ["Pt", "6c", 0, 0, 0.3321], ["Pt", "18h", 0.1662, 0.8338, 0.2533]], "relaxed_in": "r²SCAN", "before_relaxation": {"source": "a calculated one from the Alexandria database", "space_group": "R-3m", "cell": {"a": 5.559, "c": 27.303}, "sites": [["Ba", "6c", 0, 0, 0.1403], ["Ca", "3a", 0, 0, 0], ["Pt", "3b", 0, 0, 0.5], ["Pt", "6c", 0, 0, 0.3323], ["Pt", "18h", 0.1662, 0.8338, 0.2535]]}}, "values": {"formation_energy_eV_per_atom": -0.697, "energy_above_hull_meV_per_atom": 61, "cohesive_energy_eV_per_atom": 5.47, "band_gap_eV": 0.0, "states_at_fermi_level_per_eV_per_atom": 0.61, "unenhanced_sommerfeld_coefficient_mJ_per_K2_per_mol_of_atoms": 1.45, "density_g_per_cm3": 14.5, "volume_Å3_per_atom": 19.76, "magnetic_order": "none", "formation_energy_with_spin_orbit_eV_per_atom": -0.662, "band_gap_with_spin_orbit_eV": 0.0, "states_at_fermi_level_with_spin_orbit_per_eV_per_atom": 0.62, "dimensions_of_bonding": 3, "is_polar": false, "nearest_neighbours_Å": {"Pt–Pt": 2.66, "Ca–Pt": 3.18, "Ba–Pt": 3.2}, "neighbours": {"Ba": "12 Pt (6 at 3.20, 3 at 3.25 and 3 at 3.45 Å), 3 Ba at 3.48 Å and 1 Ca at 3.82 Å", "Ca": "18 Pt (6 at 3.18 and 12 at 3.50 Å) and 2 Ba at 3.82 Å", "Pt1": "6 Pt at 2.84 Å and 6 Ba at 3.25 Å [icosahedron]", "Pt2": "9 Pt (3 at 2.66, 3 at 2.72 and 3 at 3.18 Å) and 3 Ca at 3.18 Å", "Pt3": "7 Pt at 2.66 to 2.84 Å, 3 Ba (2 at 3.20 and 1 at 3.45 Å) and 2 Ca at 3.50 Å [icosahedron]"}, "lowest_mixture_of_other_formulas": [{"formula": "BaCa2Pt9", "space_group": "R-3m", "share_of_atoms": 0.5, "formation_energy_eV_per_atom": -0.802, "structure_is_from": "Alexandria"}, {"formula": "BaPt2", "space_group": "Fd-3m", "share_of_atoms": 0.25, "formation_energy_eV_per_atom": -0.863, "structure_is_from": "the Materials Project"}, {"formula": "BaPt5", "space_group": "P6/mmm", "share_of_atoms": 0.25, "formation_energy_eV_per_atom": -0.566, "structure_is_from": "the Materials Project"}], "energy_above_that_mixture_meV_per_atom": 61}, "notes_on_the_results": {"notes": ["No lower state came from starting with parallel or opposed spins."]}, "run_times": {"relaxation_and_ground_state": ["The learned potential PET-MAD, first guess at the structure, which DFT may not use (12 atoms): 14 s on 4 vCPUs (AMD EPYC).", "Our DFT code, r²SCAN single point, 9 runs (12 atoms): from 17 s (196 k-points, light settings) to 68 s (196 k-points, spin-polarised, light settings) on 4 vCPUs (Intel Xeon), summing to 5.6 min.", "Our DFT code, r²SCAN single point, 3 runs (spin-polarised, light settings): from 15 s to 38 s (both of those: 12 atoms, 196 k-points) on 16 vCPUs (Intel Xeon), summing to 72 s.", "Our DFT code, r²SCAN relaxation, 2 runs (12 atoms): 10 s (196 k-points, 5 steps) and 13 s (392 k-points, 6 steps) on 16 vCPUs.", "Our DFT code, r²SCAN single point with band energies (12 atoms, 196 k-points, bands at 98 k-points): 16 s on 16 vCPUs (Intel Xeon).", "Our DFT code, r²SCAN single point with density of states (12 atoms, 108 k-points, 864-point k-mesh for the density of states): 18 s on 16 vCPUs (Intel Xeon).", "Our DFT code, r²SCAN+SOC single point with density of states (12 atoms, 108 k-points, 864-point k-mesh for the density of states): 46 s on 16 vCPUs (Intel Xeon).", "Together these used 70 vCPU-minutes."]}}